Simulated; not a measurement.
{"formula": "PbMgCd2F8", "space_group": "P2/m", "property": "effective masses", "method": {"name": "r²SCAN without spin–orbit coupling or phonons, as the bare bands' conductivity masses, averaged over each edge's carriers at 300 K", "program": "The DFT code and BoltzTraP2 26.3.1", "known_error": "Without spin–orbit coupling, masses in compounds of Tl, Pb, Bi, Po or At can be far off, and in our tests on two lead chalcogenides were about four times the measured ones or more."}, "notes": ["A carrier's mass is the harmonic mean over directions.", "The distance to the next band is the least at one k-point, among the states within 0.1 eV of the edge.", "Spin–orbit coupling on its heavy atoms can change the masses markedly.", "Coordinates of k are in the reciprocal axes of the conventional cell.", "The remaining notes are on the crystal's structure and ground state.", "Without spin–orbit coupling, the gap in r²SCAN of a halide of Tl or Pb is typically about 10% too narrow.", "With spin–orbit coupling a gap in r²SCAN is usually too narrow, so it needn't be nearer the real one than the gap without."], "structure": {"cell": {"a": 5.025, "b": 7.029, "c": 5.072, "beta": 90.89}, "sites": [["Pb", "1a", 0, 0, 0], ["Mg", "1b", 0, 0.5, 0], ["Cd", "2l", 0.5, 0.2674, 0.5], ["F", "2m", 0.3712, 0, 0.7141], ["F", "2n", 0.3021, 0.5, 0.7344], ["F", "4o", 0.1695, 0.2911, 0.2104]], "relaxed_in": "r²SCAN", "starting_structure": "a calculated one from the Alexandria database"}, "values": {"electron_mass_mₑ": 0.96, "electron_masses_by_direction_mₑ": {"at 3° from the normal to the bc plane": 0.8, "along b": 1.0, "at 3° from c": 1.1}, "electron_density_of_states_mass_mₑ": 0.95, "effective_density_of_conduction_states_at_300_K_per_cm3": 2.3e+19, "conduction_bottom_at": "zone-boundary point k = (0, 0, 0.5)", "distance_to_the_next_conduction_band_eV": 1.96, "hole_mass_mₑ": 1.6, "hole_masses_by_direction_mₑ": {"at 12° from [10−1]": 0.85, "along b": 1.6, "at 11° from [101]": 12}, "hole_density_of_states_mass_mₑ": 2.4, "effective_density_of_valence_states_at_300_K_per_cm3": 9.5e+19, "valence_top_at": "zone-boundary point k = (0.5, 0.5, 0)", "distance_to_the_next_valence_band_eV": 1.28}, "ground_state": {"method": "r²SCAN", "program": "dft", "energy_above_hull_meV_per_atom": 69, "magnetic_order": "none"}, "run_times": {"this_property": ["r²SCAN single point with band energies (12 atoms, 60 k-points, bands at 87 k-points): 22 s on 4 vCPUs (Intel Xeon).", "r²SCAN single point with band energies, 4 runs (12 atoms, 60 k-points): from 7 s (bands at 284 k-points) to 18 s (bands at 320 k-points) on 16 vCPUs, summing to 51 s.", "BoltzTraP2, band interpolation and Boltzmann transport (12 atoms, 2 bands, 595 irreducible k-points): 6 s on 4 vCPUs (Intel Xeon).", "Together these used 15 vCPU-minutes."]}}